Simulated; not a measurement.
{"formula": "InAl3Sb4", "space_group": "P-43m", "property": "point defect", "of": {"defect": "Co on In's site"}, "method": {"name": "r²SCAN+rVV10 supercell at one k-point, searched from several starting structures in PBEsol, corrected for its size, and set against HSE06's band edges", "program": "VASP 6.6.1, with our DFT code for the band edges and the permittivity, and pydefect 0.10.1 for the correction", "known_error": "Twenty-nine levels of Ti to Cu, nearly all in tetrahedral semiconductors, were 0.2 eV from measured ones on average, but both in gaps of over 3.5 eV were 0.8 too high; formation energies were 0.5 eV off for Schottky and Frenkel pairs, nearly all in halides, and a like calculation of neutral oxygen vacancies was 0.8 eV off."}, "notes": ["Charges from +2 to −4 were calculated, in a supercell of 48 atoms whose images lie 10.8 Å apart. There, at one mean-value k-point, away from Γ, VASP relaxed 33 defect structures with PBEsol, and then, with r²SCAN+rVV10, the best at each charge that the defect held. A relaxation stops, often at its first step in the second functional, once it is predicted to gain under 4 meV more in the first or 8 meV in the second, and that gain is counted. One that runs out of steps may have up to 50 meV left. The size correction (after Kumagai and Oba) uses a static permittivity of 12.5.", "The remaining notes are on the crystal's structure and ground state.", "Without spin–orbit coupling, a narrow gap in r²SCAN+rVV10 of a compound of Sb, Te, Hg or Tl can be too wide as well as too narrow.", "With spin–orbit coupling a gap in r²SCAN+rVV10 is usually too narrow, so it needn't be nearer the real one than the gap without."], "caution": "Some of these results are doubtful; see the notes after them.", "values": {"host_band_gap_eV": 1.51, "stable_charges": [0, -1, -2], "transition_levels": [{"charges": "0/-1", "above_valence_band_eV": 0.08, "below_conduction_band_eV": 1.42}, {"charges": "-1/-2", "above_valence_band_eV": 1.41, "below_conduction_band_eV": 0.09}], "formation_energy_with_fermi_level_at_valence_band_top_eV": {"+2": 3.1, "+1": 2.64, "0": 2.28, "-1": 2.36, "-2": 3.78}, "formation_energy_with_fermi_level_in_mid_gap_eV": 1.61, "growth_for_these_energies": {"favours_the_defect": "most", "chemical_potentials_from_elements_at_0_K_eV": {"Co": -0.59, "In": -0.41}, "in_equilibrium_with": ["the phases into which the crystal would decompose, in its place", "elemental Sb", "solid AlSb from the Materials Project", "solid CoAl from the Materials Project"]}, "unpaired_electrons": {"0": 2, "-1": 3, "-2": 2}}, "structure": {"cell": {"a": 6.245}, "sites": [["In", "1a", 0, 0, 0], ["Al", "3c", 0, 0.5, 0.5], ["Sb", "4e", 0.2582, 0.2582, 0.2582]], "relaxed_in": "r²SCAN+rVV10", "starting_structure": "an ordered model of a disordered alloy, made by putting other elements into a structure from the Materials Project or the Crystallography Open Database and relaxing it with the learned potential PET-OMat"}, "ground_state": {"method": "r²SCAN+rVV10", "program": "our DFT code", "energy_above_hull_meV_per_atom": 6, "magnetic_order": "none"}, "notes_on_the_results": {"notes": ["Aligned by the mean electrostatic potential, HSE06's valence-band top lies 0.18 eV below r²SCAN+rVV10's, and its conduction-band bottom 0.16 eV above r²SCAN+rVV10's, whose gap is 1.17 eV with the supercell's settings. These values leave out spin–orbit coupling, which narrows the ground state's gap by 0.21 eV. Unless it is said below, a deep level stays put while those edges move, so its depth changes by that edge's shift.", "No positive state was found to be stable in the gap (though the crossing (+1/0) lies only 0.36 eV inside the valence band).", "At a charge of 0, with two unpaired electrons and 91% of the atoms' spin on one Co, it has 4 Sb at 2.54 Å, where In had 4 Sb at 2.79 Å. At a charge of −1, with three unpaired electrons and 90% of the atoms' spin on one Co, it has 4 Sb at 2.56 Å, where In had 4 Sb at 2.79 Å. At a charge of −2, with two unpaired electrons and 95% of the atoms' spin on one Co, it has 4 Sb at 2.52 to 2.55 Å, where In had 4 Sb at 2.79 Å.", "These energies put the crystal 6 meV per atom above its competing phases of other formulas, which is within the functional's error, so it is taken as level with them, which narrows the chemical potentials' range or fixes them.", "Where Co has a partly filled d or f shell, its levels are less sure, since r²SCAN misplaces such a shell. That near the conduction-band bottom, and at so high a charge, (−1/−2) may not lie in the gap at all, given the error of the correction for the cell's size.", "With the Fermi level at the valence-band top, the formation energy is 8.88 eV at a charge of −4. By these runs that charge is never stable, and in a larger cell the defect may not keep it.", "At a charge of +1, where it isn't stable, the last carriers may be the band's own, which only so small a cell holds near the defect. The level (−1/−2) lies inside r²SCAN's own conduction band, and would leave the gap if it moved with that edge to HSE06's. An electron that might trap itself beside it wasn't sought. Only the nearest neighbours are listed, so longer bonds may be left out."]}, "run_times": {"this_property": ["Our DFT code, r²SCAN single point, 2 runs (8 atoms): 6 s (54 k-points) and 9 s (256 k-points) on 4 vCPUs (AMD EPYC).", "Our DFT code, r²SCAN single point with band energies, 3 runs (8 atoms): from 7 s (54 k-points, bands at 19 k-points) to 7 s (5×5×5 k-mesh, bands at 4 k-points) on 4 vCPUs (AMD EPYC), summing to 21 s.", "Our DFT code, HSE06 single point (8 atoms, 54 k-points): 21 s on 16 vCPUs (AMD EPYC).", "Our DFT code, r²SCAN DFPT Γ-point phonons, permittivity and Born charges with their ground state (8 atoms, 5×5×5 k-mesh, 7×7×7 k-mesh for the density and further k-points of its own for the field's response): 38 s on 16 vCPUs (AMD EPYC).", "pydefect, finite-size charge corrections, 39 runs: 1 to 3 s each on 4 vCPUs (AMD EPYC), summing to 76 s.", "Its runs, timed or not, include those on the perfect crystal, and any on an element, but not those behind its hull of competing phases."]}}